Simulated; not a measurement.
{"defect": "interstitial H", "place": "9.4 Å into the Si from interface 1, Si(110) under nitrided SiO₂", "stack": "nitrided SiO₂ on Si(110)", "series": ["interstitial H beside site 66 in a stack of nitrided SiO₂ on Si(110), and in stacks of the same bonding, by the channel's share of Ge"], "model": "The clean cell has 235 atoms and is 10.9 × 11.5 Å in the plane. It repeats 19 Å of Si and 13 Å of amorphous SiO₂, with no vacuum. In the plane the Si has r²SCAN's lattice constant (a = 5.444 Å). The film is one small, fully bonded network of about 2.3 g/cm³, which stands in for the glass. It has five N atoms near interface 1 and three near interface 2, but its band edges and permittivity are taken as the pure oxide's. The channel's atoms with one, two and three bonds to O or N number 11, 0 and 0 at interface 1, and 10, 0 and 1 at interface 2. The cell is one of 48 networks that were annealed by switching bonds under a model of springs, with four H atoms on chosen sorts of site. The learned potential PET-MAD relaxed the lowest, and r²SCAN chose among eight for a low energy, a clean gap, a small field in the channel and a usual density. The cell was aged until 47 anneals and pushes with PET-MAD proposed nothing that r²SCAN put 0.01 eV lower. r²SCAN then relaxed its atoms and its period. A real interface has many local structures, and this is only one.", "method": "Plane-wave PAW DFT in our DFT code, with waves that fade out about a cutoff of 510 eV and end at 561, the one k-point (¼, ¼, ¼) and 0.01 eV of Gaussian smearing. The meta-GGA r²SCAN and the screened hybrid HSE06 each relaxed all the atoms, at a fixed lattice. The learned potential PET-MAD, which knows no charge, relaxed 64 starts near this site and proposed 28 forms. Rough neutral single points, and then the relaxed states' orbitals, suggested which charges could be stable with the Fermi level between about -0.3 and 1.4 eV on HSE06's scale below. No charge past ±4 was tried, nor past ±2 in a cell that differs from the clean one only by an O atom or an added H. r²SCAN relaxed the likeliest forms, and some that were built by rule, with the charge +1, 0 or −1. In each charge that it held, it also relaxed any new form among the lowest two that another learned potential found from those forms and 32 or more distortions. That search had two rounds, whose starts and forms are counted together, repeats included. The second had more and other distortions, and handed up to twice as many forms to r²SCAN. HSE06 relaxed the lowest of them and further starts, with the charge +1, 0 or −1. Each charge's lowest state was then solved again, in every functional, with a free spin and a search for lower electronic states. A charge counts only if it stays at the defect. Its periodic images are removed by this study's own solution of Komsa and Pasquarello's model, with a Gaussian charge and a fitted dipole between layers of calculated permittivity, lined up at the far atoms. As a check, HSE06 relaxed each state again in a cell of twice the area, without that search. A layer's band edges are calculated apart, in the same functional on a k-mesh, and lined up by the potential at its inner atoms. They are the bulk material's, and lack a thin layer's confinement, though a monolayer's are those of the lone sheet. A crystal's have r²SCAN's shift from spin–orbit coupling, which nothing else has, and a glass's lie in the tails of its bands. No energy has vibrations or temperature.", "known_errors": "Against 10 measured levels of dangling bonds at Si and SiC under SiO₂, HSE06 was 0.58 eV off on average (28% of the gap). That failed our check, as it did no better between like cases than predicting no change. On Si its +1/0 levels were on average 0.31 eV too low (28%), and its 0/−1 levels 0.13 eV too high (12%). On SiC those of a C adatom over a second-layer C, which may not be the measured centre, were 2.01 eV too high (62%). Against 46 measured levels of main-group defects in bulk crystals, placed in the middle of such stacks' channels, HSE06 gave a value for 43, and was 0.13 eV off on average (7% of the gap). That missed our marks, but beat predicting no change between like cases. Against 24 measured levels of transition metals placed likewise, HSE06 was 0.18 eV off on average (13% of the gap). That passed our check. Against 9 measured levels in insulators, which are less surely assigned, HSE06 gave a value for 7, and was 0.54 eV off on average (8% of the insulator's calculated gap), mostly too low. That missed our marks, but beat predicting no change between like cases. Against 36 measured valence offsets at insulators, HSE06 was 0.73 eV off on average (36% of their size), mostly too low. That missed our marks, but beat predicting no change between like cases. HSE06's isotropic hyperfine couplings were a median of 22% from 9 measured ones. That missed our marks, but beat predicting no change between like cases. A 4×4 k-mesh moved r²SCAN's formation energies of seven defects by up to 0.03 eV (about 1%) in a stack on Si that is 12 Å wide, and a Si vacancy's by 0.18 eV (about 5%) in one of 11 Å. The search for forms had one round unless the method says two, and it can miss a lower one, above all in a glass. After one round, a harder search put some charge over 0.1 eV lower in r²SCAN in 18 of 70 random defects, by 0.55 eV on average (19% of those formation energies) and up to 1.3. After two, a third round did so in 8 of 50 others, by 0.47 eV on average (23% of those formation energies) and up to 1.0. A state with fewer than two unpaired electrons had our DFT code's light search for lower electronic states, and its standard one lowered none of 180 such states. In 139 defects, VASP's r²SCAN levels on the same structures differed by 0.02 eV on average (0.8% of the first layer's HSE06 gap).", "notes": ["In charge −1 it lies 8.1 Å into the Si from interface 1, Si(110) under nitrided SiO₂."], "conventions": "Edges, levels and orbitals count from each functional's own valence edge of Si, where that layer comes nearest to the defect. A formation energy has the Fermi level there, and exchanges atoms with H₂ molecules. Atoms keep their numbers in the clean stack. The near atoms' places count from the defect's centre, with z across the layers. Each is at its periodic image nearest that, so a bond may cross the cell's edge. An IAO charge is an atom's charge in our DFT code's intrinsic atomic orbitals. A distortion includes any shift of whole layers against each other, which so small a cell can exaggerate.", "band_edges_eV": {"HSE06": {"Si": {"valence": 0.0, "conduction": 1.13}, "amorphous SiO₂": {"valence": -3.47, "conduction": 4.0}}, "HISS": {"Si": {"valence": 0.0, "conduction": 1.41}, "amorphous SiO₂": {"valence": -3.93, "conduction": 4.61}}, "TASK": {"Si": {"valence": 0.0, "conduction": 1.0}, "amorphous SiO₂": {"valence": -3.27, "conduction": 5.23}}, "r²SCAN": {"Si": {"valence": 0.0, "conduction": 0.76}, "amorphous SiO₂": {"valence": -2.9, "conduction": 3.47}}, "G₀W₀ from HSE06, in the bulk crystal, on HSE06's scale, with no like correction to the defect's levels": {"known_error": "G₀W₀'s edges aren't shown to be better than the hybrids'. It has no vertex terms or vibrations, its gap of Si is 1.41 eV, or 26% over the 1.12 measured at room temperature, and a start from r²SCAN made seven crystals' gaps 6 to 15% narrower.", "Si": {"valence": -0.55, "conduction": 0.86}}}, "lowest held charges as the Fermi level rises through the gap of Si": {"HSE06": ["+1", "−1"], "HISS": ["+1", "−1"], "TASK": ["+1", "−1"], "r²SCAN": ["+1", "−1"]}, "charge_transition_levels": [{"charges": "+1/0", "eV": {"HSE06": 0.92, "HISS": 1.18, "TASK": 0.68, "r²SCAN": 0.61}, "against Si": {"in the gap": ["HSE06", "HISS", "TASK", "r²SCAN"]}, "in_HSE06": {"both_charges_can_be_the_lowest": false, "mass_weighted_distortion_angstrom_root_u": 1.1, "from the edges of Si, eV": {"over_valence": 0.92, "under_conduction": 0.21}, "from the edges of amorphous SiO₂, eV": {"over_valence": 4.39, "under_conduction": 3.08}, "at the fixed atoms of charge +1": {"vertical_level_eV": 0.98, "relaxation_energy_eV": 0.06}, "at the fixed atoms of charge 0": {"vertical_level_eV": 0.85, "relaxation_energy_eV": 0.06}, "eV in a cell of twice the area": 0.89}}, {"charges": "+1/−1", "eV": {"HSE06": 0.8, "HISS": 1.08, "TASK": 0.64, "r²SCAN": 0.58}, "against Si": {"in the gap": ["HSE06", "HISS", "TASK", "r²SCAN"]}, "in_HSE06": {"both_charges_can_be_the_lowest": true, "mass_weighted_distortion_angstrom_root_u": 5.1, "note": "The two charges differ in their bonds, so the distortion and any relaxation energy include that rebonding, which may have a barrier.", "from the edges of Si, eV": {"over_valence": 0.8, "under_conduction": 0.32}, "from the edges of amorphous SiO₂, eV": {"over_valence": 4.27, "under_conduction": 3.2}, "eV in a cell of twice the area": 0.8}}, {"charges": "0/−1", "eV": {"HSE06": 0.69, "HISS": 0.98, "TASK": 0.61, "r²SCAN": 0.55}, "against Si": {"in the gap": ["HSE06", "HISS", "TASK", "r²SCAN"]}, "in_HSE06": {"both_charges_can_be_the_lowest": false, "mass_weighted_distortion_angstrom_root_u": 5.4, "note": "The two charges differ in their bonds, so the distortion and any relaxation energy include that rebonding, which may have a barrier.", "from the edges of Si, eV": {"over_valence": 0.69, "under_conduction": 0.44}, "from the edges of amorphous SiO₂, eV": {"over_valence": 4.16, "under_conduction": 3.31}, "at the fixed atoms of charge −1": {"vertical_level_eV": 0.32, "relaxation_energy_eV": 0.37}, "eV in a cell of twice the area": 0.71}}], "U = E(q+1) + E(q−1) − 2E(q), in eV, by q": {"0": {"HSE06": -0.23, "HISS": -0.19, "TASK": -0.08, "r²SCAN": -0.06}}, "charge_states": [{"charge": "+1", "formation_energy_eV": {"HSE06": 0.82, "HISS": 0.64, "r²SCAN": 1.01}, "in_HSE06": {"net_spin_moment_mu_B": 0, "atoms": [{"atom": "H236", "bonds_angstrom": {"Si57": 1.598, "Si65": 1.6}, "bond_angles_degrees": [166.8], "iao_charge": -0.13}, {"atom": "Si57", "bonds_angstrom": {"H236": 1.598, "Si55": 2.337, "Si56": 2.339, "Si47": 2.35}, "bond_angles_degrees": [95.8, 103.3, 103.5, 116.3, 116.4, 116.9], "iao_charge": 0.23, "iao_charge_in_the_clean_stack": 0.0}, {"atom": "Si65", "bonds_angstrom": {"H236": 1.6, "Si75": 2.334, "Si70": 2.336, "Si69": 2.34}, "bond_angles_degrees": [97.6, 99.0, 108.2, 115.7, 116.0, 116.4], "iao_charge": 0.23, "iao_charge_in_the_clean_stack": 0.0}], "new_bonds_angstrom": {"Si57–H236": 1.6, "Si65–H236": 1.6}, "broken_bonds_angstrom": {"Si57–Si65": 3.18}, "largest_move_of_a_host_atom_angstrom": {"within 5 Å": 0.41, "beyond": 0.06}, "localised_orbitals": [{"eV": 0.96, "spin": "both", "filling": 0.0, "share_on_the_near_atoms": 0.54, "largest_shares": {"Si57": 0.14, "Si65": 0.13, "H236": 0.08, "Si47": 0.02}}], "included_correction_for_periodic_images_eV": 0.04, "near_atoms_angstrom": {"H236": [-0.1, -0.01, -0.07], "Si57": [0.95, 0.0, -1.27], "Si65": [-0.86, 0.01, 1.34], "Si69": [-2.06, -1.98, 1.07], "Si47": [-0.65, 0.01, -2.99], "Si56": [2.14, 1.99, -0.92], "Si70": [-2.06, 1.99, 1.09], "Si55": [2.14, -1.98, -0.96], "Si75": [0.75, 0.01, 3.03], "Si46": [-1.99, 1.93, -2.78], "Si42": [-1.98, -1.93, -2.82], "Si58": [-3.35, -1.91, -0.9], "Si59": [-3.37, 1.92, -0.87], "Si49": [0.72, -3.86, -0.9], "Si52": [0.71, 3.86, -0.88], "Si71": [-0.62, -3.86, 1.03], "Si61": [-0.63, 3.86, 1.05]}}, "change of HSE06's formation energy in a cell of twice the area, eV": 0.01, "higher_forms_without_the_electronic_search": {"r²SCAN": [{"eV_higher": 0.04, "net_spin_moment_mu_B": 0, "new_bonds_angstrom": {"Si65–H236": 1.59, "Si75–H236": 1.59}, "broken_bonds_angstrom": {"Si65–Si75": 3.16}}, {"eV_higher": 0.08, "net_spin_moment_mu_B": 0, "new_bonds_angstrom": {"Si66–H236": 1.58, "Si68–H236": 1.58}, "broken_bonds_angstrom": {"Si66–Si68": 3.15}}]}}, {"charge": "0", "formation_energy_eV": {"HSE06": 1.73, "HISS": 1.82, "r²SCAN": 1.62}, "in_HSE06": {"net_spin_moment_mu_B": 1, "atoms": [{"atom": "H236", "bonds_angstrom": {"Si65": 1.621, "Si57": 1.66}, "bond_angles_degrees": [176.0], "iao_charge": -0.11}, {"atom": "Si57", "bonds_angstrom": {"H236": 1.66, "Si56": 2.318, "Si55": 2.32, "Si47": 2.322}, "bond_angles_degrees": [98.8, 99.9, 100.2, 117.0, 117.0, 117.8], "iao_charge": 0.05, "iao_charge_in_the_clean_stack": 0.0}, {"atom": "Si65", "bonds_angstrom": {"H236": 1.621, "Si75": 2.32, "Si69": 2.32, "Si70": 2.321}, "bond_angles_degrees": [100.3, 100.8, 103.7, 115.4, 116.1, 116.7], "iao_charge": 0.07, "iao_charge_in_the_clean_stack": 0.0}], "new_bonds_angstrom": {"Si57–H236": 1.66, "Si65–H236": 1.62}, "broken_bonds_angstrom": {"Si57–Si65": 3.28}, "largest_move_of_a_host_atom_angstrom": {"within 5 Å": 0.47, "beyond": 0.06}, "hirshfeld_spins": {"Si57": 0.21, "Si65": 0.18}, "hyperfine_couplings_MHz": [{"atom": "Si65", "isotope": "Si-29", "isotropic": -145.8, "principal_values": [-204.1, -116.7, -116.6]}, {"atom": "Si57", "isotope": "Si-29", "isotropic": -128.3, "principal_values": [-195.7, -94.7, -94.4]}, {"atom": "H236", "isotope": "H-1", "isotropic": -58.5, "principal_values": [-73.3, -73.3, -28.9]}, {"atom": "Si47", "isotope": "Si-29", "isotropic": 8.0, "principal_values": [7.2, 7.5, 9.4]}], "localised_orbitals": [{"eV": 0.87, "spin": "up", "filling": 1.0, "share_on_the_near_atoms": 0.58, "largest_shares": {"Si57": 0.17, "Si65": 0.14, "H236": 0.09}}], "included_correction_for_periodic_images_eV": 0.0, "near_atoms_angstrom": {"H236": [0.0, 0.0, 0.0], "Si65": [-0.88, 0.0, 1.36], "Si57": [0.99, 0.01, -1.33], "Si47": [-0.63, 0.01, -2.99], "Si69": [-2.07, -1.97, 1.09], "Si70": [-2.07, 1.98, 1.11], "Si56": [2.15, 1.98, -0.95], "Si55": [2.15, -1.97, -0.99], "Si75": [0.72, 0.01, 3.05], "Si46": [-1.98, 1.93, -2.77], "Si42": [-1.98, -1.92, -2.82], "Si58": [-3.35, -1.91, -0.89], "Si59": [-3.36, 1.92, -0.86], "Si49": [0.73, -3.85, -0.9], "Si52": [0.72, 3.86, -0.88], "Si71": [-0.63, -3.85, 1.02], "Si61": [-0.64, 3.85, 1.05]}}, "change of HSE06's formation energy in a cell of twice the area, eV": -0.01, "higher_forms_without_the_electronic_search": {"HSE06": [{"eV_higher": 0.23, "net_spin_moment_mu_B": 1, "new_bonds_angstrom": {"Si78–H236": 1.65}}], "r²SCAN": [{"eV_higher": 0.11, "net_spin_moment_mu_B": 1, "new_bonds_angstrom": {"Si55–H236": 1.64, "Si66–H236": 1.62}, "broken_bonds_angstrom": {"Si55–Si66": 3.26}}, {"eV_higher": 0.16, "net_spin_moment_mu_B": 1, "new_bonds_angstrom": {"Si66–H236": 1.63, "Si72–H236": 1.61}, "broken_bonds_angstrom": {"Si66–Si72": 3.25}}, {"eV_higher": 0.26, "net_spin_moment_mu_B": 1, "new_bonds_angstrom": {"Si65–H236": 1.62}}, {"eV_higher": 0.3, "net_spin_moment_mu_B": 1, "new_bonds_angstrom": {"Si75–H236": 1.65}}]}}, {"charge": "−1", "formation_energy_eV": {"HSE06": 2.42, "HISS": 2.8, "r²SCAN": 2.17}, "in_HSE06": {"net_spin_moment_mu_B": 0, "atoms": [{"atom": "H236", "bonds_angstrom": {"Si78": 1.702}, "iao_charge": -0.24}], "new_bonds_angstrom": {"Si78–H236": 1.7}, "largest_move_of_a_host_atom_angstrom": {"within 5 Å": 0.35, "beyond": 0.06}, "localised_orbitals": [{"eV": 0.33, "spin": "both", "filling": 1.0, "share_on_the_near_atoms": 0.64, "largest_shares": {"H236": 0.17, "Si87": 0.17, "Si78": 0.07, "Si66": 0.04}}], "included_correction_for_periodic_images_eV": 0.02, "near_atoms_angstrom": {"Si57": [0.73, 0.0, -0.92], "Si65": [-0.62, 0.0, 1.02], "H236": [0.88, -1.91, 1.24], "Si47": [-0.63, 0.01, -2.86], "Si69": [-1.98, -1.92, 1.05], "Si70": [-1.99, 1.92, 1.05], "Si56": [2.08, 1.93, -0.9], "Si55": [2.09, -1.92, -0.92], "Si75": [0.69, 0.07, 2.97], "Si78": [1.88, -1.92, 2.62], "Si46": [-1.99, 1.93, -2.76], "Si42": [-1.98, -1.92, -2.8], "Si58": [-3.35, -1.92, -0.88], "Si59": [-3.36, 1.93, -0.86], "Si49": [0.74, -3.85, -0.88], "Si52": [0.73, 3.85, -0.86], "Si71": [-0.62, -3.85, 1.03], "Si61": [-0.64, 3.85, 1.04]}}, "change of HSE06's formation energy in a cell of twice the area, eV": 0.01, "higher_forms_without_the_electronic_search": {"r²SCAN": [{"eV_higher": 0.04, "net_spin_moment_mu_B": 0, "new_bonds_angstrom": {"Si55–H236": 1.7}}]}}], "agreement_of_the_functionals": {"formation_energies_of_one_sign": "3 of 3"}, "run_times": ["r²SCAN relaxation in our DFT code, 33 runs (235 to 236 atoms): 43 to 463 s each on 16 vCPUs (AMD EPYC, AMD EPYC 9755, Intel Xeon, Intel Xeon 6975P-C).", "search of the defect's forms with the learned potential PET-MAD, 2 runs (236 atoms): 336 to 409 s each on 16 vCPUs (AMD EPYC).", "r²SCAN single point with a search for lower states in our DFT code, 4 runs (235 to 236 atoms): 89 to 212 s each on 16 vCPUs (AMD EPYC, Intel Xeon).", "r²SCAN rough single points on the proposed forms in our DFT code, 4 runs (236 atoms): 44 to 232 s each on 16 vCPUs (AMD EPYC, Intel Xeon).", "relaxations with a learned potential, and not DFT, 6 runs (236 atoms): 4 to 12 s each on one shared H100.", "HSE06 relaxation in our DFT code, 4 runs (235 to 236 atoms): 224 to 1,219 s each on 16 vCPUs (AMD EPYC, Intel Xeon).", "HSE06 single point with a search for lower states in our DFT code (235 atoms): 28 s on one H200.", "HSE06 relaxation in our DFT code, 4 runs (236 to 471 atoms): 24 to 47 s each on one H100.", "HSE06 single point with a search for lower states in our DFT code, 6 runs (236 atoms): 30 to 33 s each on one H100.", "HISS single point with a search for lower states in our DFT code, 4 runs (235 to 236 atoms): 44 to 48 s each on one H100.", "TASK single point with a search for lower states in our DFT code, 3 runs (236 atoms): 11 to 13 s each on one H100.", "TASK single point with a search for lower states in our DFT code (235 atoms): 95 s on 16 vCPUs (AMD EPYC).", "HSE06 relaxation in our DFT code (470 atoms): 34 s on one H200."]}